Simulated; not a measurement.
{"formula": "CaCeGeO5", "space_group": "C2/c", "property": "vacancy", "of": {"defect": "Ca vacancy", "charge": 0}, "method": {"name": "r²SCAN supercell, relaxed in a fixed cell", "program": "dft", "known_error": "In 25 pure metals the vacancy's energy was 0.3 eV from the measured one on average and up to 1.1 eV off, and five vacancies other than O's in compounds with a gap were 0.2 to 1.1 eV too low; no alloy or metallic compound was checked, and of magnetic compounds only two oxides, whose O vacancies were 0.3 and 0.9 eV too high."}, "notes": ["Only the neutral defect was calculated, though in a crystal with a gap a charged one may cost less.", "The remaining notes are on the crystal's structure and ground state.", "The gap in r²SCAN is typically 20 to 30% too narrow, by our tests."], "values": {"formation_energy_with_its_atom_put_in_its_element_eV": null, "element_as": null, "change_of_net_moment_muB": null}, "structure": {"cell": {"a": 6.909, "b": 9.438, "c": 7.694, "beta": 110.45}, "sites": [["Ca", "4e", 0, 0.3422, 0.25], ["Ce", "4a", 0, 0, 0], ["Ge", "4e", 0, 0.6785, 0.25], ["O", "4e", 0, 0.0999, 0.25], ["O", "8f", 0.1324, 0.2104, 0.6453], ["O", "8f", 0.1595, 0.4391, 0.9165]], "relaxed_in": "r²SCAN", "starting_structure": "a calculated one from the Alexandria database"}, "ground_state": {"method": "r²SCAN", "program": "dft", "energy_above_hull_meV_per_atom": 103, "magnetic_order": "none"}, "notes_on_the_results": {"notes": ["Its energy isn't settled. Of the 41 atoms over 5.0 Å away, it moves 1 by more than the 0.5 Å that is allowed. The largest such move is Ca's 0.72 Å, so the supercell may be too small for it, or the crystal unstable. The crystal itself has a lower form, into which the defect lets it relax. With the atom put back, the supercell of 80 atoms relaxes to 11 meV per atom under the crystal, or 0.90 eV in all. There Ca has moved furthest, by 0.63 Å, and to within 0.1 Å the space group is P-1. In a supercell of 80 atoms that repeats every 10.6 Å, the calculation gave 8.99 eV for the vacancy, against fcc Ca (space group Fm-3m). The vacancy is set against the supercell relaxed without it, which lies 0.90 eV under the undistorted crystal. A lone vacancy's energy in this crystal may be very different, so nothing here counts as a value. A learned potential (PET-OMat) finds the crystal itself ready to distort, as DFT does, so DFT started from the undistorted crystal. There was no general search for other minima, and one may be lower. Three further starting structures for DFT had a new bond between two of the vacancy's anions. One of those gave the lowest form. Its lead over the other forms may include the crystal's own gain."]}, "run_times": {"this_property": ["The learned potential PET-OMat, relaxations of a supercell with a vacancy (79 atoms, 1 defect position): 1.9 min on 16 vCPUs (AMD EPYC).", "r²SCAN relaxation in a fixed cell, 7 runs (8 k-points): from 35 s (80 atoms, 7 steps) to 2.6 min (79 atoms, spin-polarised, 7 steps) on 16 vCPUs, summing to 11 min.", "r²SCAN single point, 10 runs: from 36 s to 2.3 min (both of those: 79 atoms, 8 k-points, spin-polarised) on 16 vCPUs, summing to 10 min.", "r²SCAN single point, 2 runs (16 atoms): 22 s (40 k-points) and 35 s (90 k-points) on 4 vCPUs (Intel Xeon).", "Together these used 6.4 vCPU-hours.", "Its runs, timed or not, include those on the perfect crystal, but not any shared ones behind its element's energy."]}}